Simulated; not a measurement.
{"formula": "CoAgZn2", "space_group": "P4/mmm", "property": "electric field gradients and quadrupole couplings", "method": {"name": "r²SCAN", "program": "dft", "known_error": "In our tests on 74 crystals, none a known magnet or with a U, 83 quadrupole couplings lay typically 10% from the measured ones, but small ones can be far off, and in four salts with nearly degenerate d orbitals Fe's Mössbauer splittings were mostly 1.6 to 3 times too large."}, "notes": ["The gradients are for atoms at rest. Vzz is the tensor's principal value of largest size. A coupling is the size of eQVzz/h, for the isotope's tabulated quadrupole moment Q (Stone, IAEA, INDC(NDS)-0833, 2021).", "The gradients are those of the magnetic state, whose order, uneven filling of the orbitals or slight distortion can give a site a gradient or an asymmetry that the structure's symmetry forbids. Where it makes a site's atoms differ, the largest is given. An NQR line leaves out the hyperfine field of that order, which would split it.", "The remaining notes are on the crystal's structure and ground state.", "r²SCAN puts the magnetic metals Cr, Fe and Co too low in energy beside many of their compounds, so one that has been made can seem unstable, most of all where that element is among its competing phases.", "r²SCAN can give a metal moments that are too large, or that the real one lacks, and can choose the wrong order."], "caution": "Some of these results are doubtful; see the notes after them.", "values": {"sites": {"Co": {"Vzz_1e21_V_per_m2": 5.01, "asymmetry": 0.0, "Vzz_axis": "along c", "isotope": "59Co", "quadrupole_coupling_size_MHz": 50.8, "highest_NQR_line_MHz": 10.9}, "Ag": {"Vzz_1e21_V_per_m2": -2.54, "asymmetry": 0.0}, "Zn": {"Vzz_1e21_V_per_m2": 0.8, "asymmetry": 0.0, "isotope": "67Zn", "quadrupole_coupling_size_MHz": 2.36, "highest_NQR_line_MHz": 0.709}}}, "structure": {"cell": {"a": 2.961, "c": 6.263}, "sites": [["Co", "1a", 0, 0, 0], ["Ag", "1b", 0, 0, 0.5], ["Zn", "2h", 0.5, 0.5, 0.2157]], "relaxed_in": "r²SCAN", "starting_structure": "a calculated one from the Alexandria database"}, "ground_state": {"method": "r²SCAN", "program": "dft", "energy_above_hull_meV_per_atom": 52, "magnetic_order": "antiferromagnetic"}, "notes_on_the_results": {"notes": ["By Löwdin's projections, Co's d orbitals hold 8.02 electrons, and dxy + dx²−y² − (dxz + dyz)/2 − dz² is +0.07, with z along the axis of Vzz. These counts move charge from anions to cations, so they compare only between sites with like neighbours, and to about 0.03 electron. A positive imbalance makes Vzz more positive, but uneven p orbitals, which aren't counted, often outweigh it.", "At Ag and Zn, a coarser mesh of k-points may change the gradient by up to a quarter, or by 0.04 × 10²¹ V/m² where it is small."]}, "run_times": {"this_property": ["r²SCAN single point with electric field gradients, 2 runs (8 atoms, spin-polarised): 20 s (1,690 k-points) and 42 s (3,528 k-points) on 16 vCPUs (AMD EPYC).", "r²SCAN single point (8 atoms, 810 k-points, spin-polarised): 58 s on 4 vCPUs (AMD EPYC).", "Together these used 20 vCPU-minutes."]}}